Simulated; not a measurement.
{"formula": "LaRh3BP", "space_group": "Cmcm", "property": "relaxed structure and formation energy", "method": {"name": "r²SCAN", "program": "dft", "known_error": "On alloys and other crystals with few anions or none in our tests, it missed measured formation enthalpies by 0.05 eV per atom and volumes by 1.5% on average. Its competing phases and elements may have used any of our builds. Put on one zero, their energies agreed within 0.13 meV per atom in nine of ten, but about one magnetic run in fifty ended in another state."}, "notes": ["A learned potential took the relaxation's first steps, and DFT finished it. No distortion of lower symmetry was looked for, except any that an order of spins or orbitals brings, so the crystal may be unstable against one.", "The hull is built from a list of measured and predicted phases of these elements, in the same method. Most of those were relaxed by a learned potential and then loosely by DFT, which in a few left the potential's cell as it was.", "In our tests the cohesive energies of 22 transition metals missed by 0.4 eV per atom on average, and a compound carries its elements' errors in proportion.", "The states at the Fermi level are averaged over about 0.1 eV.", "A label such as Rh1 counts that element's sites, in the structure's order.", "Our list of phases has no other structure of this formula, so none was compared."], "values": {"formation_energy_eV_per_atom": -0.893, "energy_above_hull_meV_per_atom": 79, "cohesive_energy_eV_per_atom": 5.86, "band_gap_eV": 0.0, "states_at_fermi_level_per_eV_per_atom": 0.32, "unenhanced_sommerfeld_coefficient_mJ_per_K2_per_mol_of_atoms": 0.75, "density_g_per_cm3": 8.3, "volume_Å3_per_atom": 16.32, "magnetic_order": "none", "dimensions_of_bonding": 3, "is_polar": false, "nearest_neighbours_Å": {"Rh–B": 2.06, "Rh–P": 2.27, "La–Rh": 2.88}, "neighbours": {"La": "8 Rh (2 at 2.88, 2 at 2.94 and 4 at 3.53 Å), 4 P (2 at 3.28 and 2 at 3.37 Å) and 1 B at 3.49 Å [2 more B at 3.80 Å]", "Rh1": "1 B at 2.06 Å, 1 P at 2.27 Å (B–Rh–P 180°) and 4 La (2 at 2.88 and 2 at 2.94 Å)", "Rh2": "2 B at 2.06 Å (92° apart), 2 P at 2.39 Å, 6 Rh at 2.81 to 3.17 Å and 2 La at 3.53 Å", "B": "5 Rh at 2.06 Å and 1 La at 3.49 Å", "P": "5 Rh (1 at 2.27 and 4 at 2.39 Å) and 4 La (2 at 3.28 and 2 at 3.37 Å)"}, "lowest_mixture_of_other_formulas": [{"formula": "La2Rh9B6", "space_group": "P6/mmm", "share_of_atoms": 0.472, "formation_energy_eV_per_atom": -0.709, "structure_is_from": "the Materials Project"}, {"formula": "La7Rh17P12", "space_group": "C2/m", "share_of_atoms": 0.4, "formation_energy_eV_per_atom": -1.214, "structure_is_by_analogy": true}, {"formula": "LaRh2P", "space_group": "Cmcm", "share_of_atoms": 0.111, "formation_energy_eV_per_atom": -1.157, "structure_is_from": "OQMD"}, {"formula": "LaRhP", "space_group": "I4_1md", "share_of_atoms": 0.017, "formation_energy_eV_per_atom": -1.399, "structure_is_from": "the Materials Project"}], "energy_above_that_mixture_meV_per_atom": 79}, "structure": {"cell": {"a": 5.68, "b": 12.035, "c": 5.729}, "sites": [["La", "4c", 0, 0.241, 0.25], ["Rh", "4c", 0, 0.7025, 0.25], ["Rh", "8e", 0.2476, 0, 0], ["B", "4c", 0, 0.5309, 0.25], ["P", "4c", 0, 0.8915, 0.25]], "relaxed_in": "r²SCAN", "before_relaxation": {"source": "a calculated one from the Alexandria database", "space_group": "Cmcm", "cell": {"a": 5.734, "b": 11.963, "c": 5.778}, "sites": [["La", "4c", 0, 0.2423, 0.25], ["Rh", "4c", 0, 0.6968, 0.25], ["Rh", "8e", 0.2457, 0, 0], ["B", "4c", 0, 0.5229, 0.25], ["P", "4c", 0, 0.8878, 0.25]]}}, "notes_on_the_results": {"notes": ["Through its 4 P, La shares edges with 4 La, and corners with 4 La (La–P–La 115 to 122°). That count leaves out Rh and B.", "The formation energy is relative to double hcp La, fcc Rh, α-rhombohedral B and black P (measured enthalpies usually start from red P or else from white P, which lies higher).", "No lower state came from starting with parallel spins."]}, "run_times": {"relaxation_and_ground_state": ["The learned potential PET-MAD, first guess at the structure, which DFT may not use (12 atoms): 12 s on 4 vCPUs (Intel Xeon).", "r²SCAN single point, 4 runs (12 atoms): from 10 s (144 k-points, light settings) to 19 s (144 k-points, spin-polarised, light settings) on 4 vCPUs (AMD EPYC), summing to 61 s.", "r²SCAN single point (12 atoms, 480 k-points): 13 s on 16 vCPUs (AMD EPYC).", "r²SCAN relaxation (12 atoms, 200 k-points, 7 steps): 16 s on 16 vCPUs (AMD EPYC).", "r²SCAN single point with band energies (12 atoms, 300 k-points, bands at 207 k-points): 17 s on 16 vCPUs (AMD EPYC).", "Together these used 17 vCPU-minutes."]}}